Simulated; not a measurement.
{"formula": "Ag3Au2In", "space_group": "C2/c", "property": "electric field gradients and quadrupole couplings", "method": {"name": "r²SCAN", "program": "dft", "known_error": "These runs use's own PAW data, which differ from the ground state's."}, "notes": ["The gradients are for atoms at rest. Vzz is the tensor's principal value of largest size. A coupling is the size of eQVzz/h, for the isotope's tabulated quadrupole moment Q (Stone, IAEA, INDC(NDS)-0833, 2021). A site's number counts its element's sites in the structure's order.", "Spin–orbit coupling is left out, which can move the gradients at and beside Au and In. In our tests it moved some heavy elements' by next to nothing, and Bi's in Bi₂Se₃ by over half."], "caution": "Some of these results are doubtful; see the notes after them.", "structure": {"cell": {"a": 7.337, "b": 8.145, "c": 7.431, "beta": 100.28}, "sites": [["Ag", "4e", 0, 0.0931, 0.25], ["Ag", "8f", 0.2368, 0.084, 0.9947], ["Au", "8f", 0.1277, 0.2472, 0.6278], ["In", "4e", 0, 0.4286, 0.25]], "relaxed_in": "r²SCAN", "starting_structure": "a calculated one from the Alexandria database"}, "values": {"sites": {"Ag1": {"Vzz_1e21_V_per_m2": -2.76, "asymmetry": 0.27}, "Ag2": {"Vzz_1e21_V_per_m2": 2.75, "asymmetry": 0.62}, "Au": {"Vzz_1e21_V_per_m2": -16.1, "asymmetry": 0.35, "Vzz_axis": "towards a neighbouring Au", "isotope": "197Au", "quadrupole_coupling_size_MHz": 213, "highest_NQR_line_MHz": 109}, "In": {"Vzz_1e21_V_per_m2": 4.07, "asymmetry": 0.58, "isotope": "115In", "quadrupole_coupling_size_MHz": 75.9, "highest_NQR_line_MHz": 12.3}}}, "ground_state": {"method": "r²SCAN", "program": "dft", "energy_above_hull_meV_per_atom": 95, "magnetic_order": "none"}, "notes_on_the_results": {"notes": ["By Löwdin's projections in the DFT code, Au's d orbitals hold 9.75 electrons, and dxy + dx²−y² − (dxz + dyz)/2 − dz² is +0.01, with z along the axis of Vzz. These counts move charge from anions to cations, so they compare only between sites with like neighbours, and to about 0.03 electron. A positive imbalance makes Vzz more positive, but uneven p orbitals, which aren't counted, often outweigh it.", "The gradient at Au is less sure than the known error says. Those of linear gold(I) were 11 to 38% too small, and those of square-planar gold(III) up to 1.9 mm/s off, most of all where the measured one is near zero.", "At Ag1, Ag2 and In, a coarser mesh of k-points may change the gradient by up to a quarter, or by 0.04 × 10²¹ V/m² where it is small."]}, "run_times": {"this_property": ["r²SCAN single point with electric field gradients (12 atoms, 864 k-points): 51 s on 16 vCPUs (Intel Xeon).", "r²SCAN single point with electric field gradients on a coarser k-mesh as a check (12 atoms, 432 k-points): 52 s on 4 vCPUs (Intel Xeon).", "r²SCAN single point (12 atoms, 432 k-points): 29 s on 16 vCPUs (Intel Xeon).", "Together these used 25 vCPU-minutes."]}}